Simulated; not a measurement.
{"formula": "BaIrSn2Ge", "space_group": "I4mm", "property": "optical response and colour of a metal", "method": {"name": "r²SCAN", "program": "dft", "known_error": "In our tests on 21 metals, its reflectance near 633 nm missed the measured one by 4 percentage points in the median, but by 19 to 28 in copper, TiN and AuAl₂, and in an earlier test by 38 in VN."}, "notes": ["The spectrum is that of independent particles, without local fields or spin–orbit coupling. The free electrons' damping isn't calculated, but taken as 0.1 eV. The transitions between bands are smeared by 0.1 eV, and their lifetimes, which would smooth peaks and dips, are left out.", "A reflectance is a flat surface's at normal incidence, and the colour is that of its mirror reflection in daylight. They and ε are means over polarisations. The film is free-standing and has that mean ε, and the sunlight is AM1.5G. The sphere is far smaller than the wavelength, and a value for a range is a mean over photon energy.", "The lowest plasmon is taken as the first energy at which ε₁ rises through zero with an ε₂ under 2, or under 5 if that zero is sharp. The strongest peak of energy loss can lie far higher. Over 8 eV ε₁ often grazes zero, so the plasmon can be many eV wide, and another zero could have counted. Its energy hasn't been tested against measurement."], "values": {"unscreened_plasma_energy_of_free_electrons_eV": 3.5, "least_unscreened_plasma_energy_over_polarisations_eV": 3.16, "polarisation_of_plasmon_and_onset": "along c", "lowest_plasmon_eV": 13.01, "interband_onset_eV": null, "reflectance_percent": {"450 nm": 48, "550 nm": 50, "633 nm": 54, "650 nm": 55}, "permittivity_at_633_nm": {"ε1": -0.95, "ε2": 17}, "interband_ε2": {"0.5 eV": 32, "0.75 eV": 28, "1 eV": 35, "1.25 eV": 37, "1.5 eV": 25, "2 eV": 16, "3 eV": 13, "5 eV": 8.7}, "plasmonic_quality_−ε1/ε2_at_633_nm": 0.06, "colour_CIELAB": {"L*": 76, "a*": 1, "b*": 2, "C*": 2}, "sunlight_absorbed_by_an_opaque_piece_percent": 44, "daylight_through_a_10_nm_film_percent": 27, "width_of_hyperbolic_range_eV": 0.0, "absorption_of_a_small_sphere_in_water_um2_per_um3": {"400 to 700 nm": 17, "700 to 1350 nm": 4.9}, "mean_interband_ε2_from_800_to_2500_nm": 32}, "structure": {"cell": {"a": 4.779, "c": 10.905}, "sites": [["Ba", "2a", 0, 0, 0], ["Ir", "2a", 0, 0, 0.3515], ["Sn", "4b", 0, 0.5, 0.2438], ["Ge", "2a", 0, 0, 0.5705]], "relaxed_in": "r²SCAN", "starting_structure": "a calculated one from the Open Quantum Materials Database"}, "ground_state": {"method": "r²SCAN", "program": "dft", "energy_above_hull_meV_per_atom": 0, "magnetic_order": "none"}, "notes_on_the_results": {"notes": ["The free electrons' plasma energy is 3.50 eV (3.2 across c and 4.1 along c). The plasmon is given for light polarised along c, where the crystal conducts best. That polarisation's ε₁ first rises through zero at 0.79 eV, but with an ε₂ of 31 that is too damped to count as a plasmon. The lowest zero that is sharp, or has little loss, is the plasmon at 13.01 eV.", "Up to 8 eV, the mean ε₂ of the transitions between bands has a local peak of 38 at 1.2 eV. For light polarised along c, the ε₂ of the transitions between bands is already over 1 at 0.3 eV, the lowest energy that is looked at, so no onset is given. A clear window, in which it stays under 1 just above the plasmon, is looked for only where the plasmon lies under 5 eV.", "At 633 nm, by axis, ε is −3.9 + 15i across c and 5.0 + 21i along c. Depending on the polarisation, it reflects 55% across c and 51% along c, a contrast of 3 points by the unrounded values.", "The absorption of a small sphere of it in water has no strong, clear peak between 0.5 and 5 eV, but rises to 61 μm² per μm³ by 5 eV. The sphere's plasmon needs ε₁ near −3.5 and a small ε₂.", "From 1.31 eV to 2.25 eV, ε₁ is negative for one polarisation and positive for another, and that is the widest of several such stretches. But to count as hyperbolic it has to be larger in size than ε₂ in both, and no such range is 0.05 eV wide. Within that stretch it comes nearest at 1.56 eV, where ε is −11 + 24i across c and 6.2 + 20i along c."]}, "run_times": {"this_property": ["r²SCAN single point with independent-particle optics (5 atoms, 512 k-points, 46 empty bands, k·p interpolation between the k-points): 5.5 min on 4 vCPUs (AMD EPYC)."]}}